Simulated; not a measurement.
{"formula": "BaMn2As2", "space_group": "I4/mmm", "property": "relaxed structure and ground state", "method": {"name": "PBE", "program": "VASP 6.6.1", "in_general": "The crystal is relaxed with density functional theory in VASP, a plane-wave PAW code, using PBE, a GGA functional, with spin. DFT starts from a learned potential's guess (PET-MAD or PET-OMat) where that lies near the starting structure, and from the starting structure too where the guess goes far. A few collinear magnetic orders are tried wherever a moment survives, and the relaxation keeps the starting symmetry unless such an order lowers it. All this is at 0 K, for perfectly ordered crystals, without zero-point energy, spin–orbit coupling, a Hubbard U or long-range dispersion forces. VASP gives the energies, forces and stresses, and our own optimiser moves the atoms and the cell, with the stress corrected for the finite cutoff."}, "structure": {"cell": {"a": 4.103, "c": 13.316}, "sites": [["Ba", "2a", 0, 0, 0], ["Mn", "4d", 0, 0.5, 0.25], ["As", "4e", 0, 0, 0.3579]], "relaxed_in": "PBE", "starting_structure": "a calculated one from the Materials Project", "before_relaxation": {"space_group": "I4/mmm", "cell": {"a": 4.264, "c": 13.381}, "sites": [["Ba", "2a", 0, 0, 0], ["Mn", "4d", 0, 0.5, 0.25], ["As", "4e", 0, 0, 0.3619]]}}, "values": {"volume_Å3_per_atom": 22.42, "density_g_per_cm3": 5.88, "formation_energy_eV_per_atom": -0.663, "band_gap_eV": 0.11, "least_direct_gap_eV": 0.26, "magnetic_order": "antiferromagnetic", "net_spin_moment_μB_per_formula_unit": 0.0, "largest_atomic_spin_moment_μB": 3.37}, "notes_on_the_results": {"notes": ["Relaxed BaMn₂As₂: space group I4/mmm, 5 atoms in the primitive cell, 22.42 Å³ per atom, 5.88 g/cm³", "Neighbours: Ba has 8 As at 3.46 Å [BaAs₈ cube]. Mn has 4 As at 2.50 Å and 4 Mn at 2.90 Å [MnAs₄ tetrahedron]. As has 4 Mn at 2.50 Å and 4 Ba at 3.46 Å. The shortest Ba–Mn distance is 3.91 Å.", "DFT ends in this structure both from the starting structure and from a learned potential's guess.", "Formation energy: −0.663 eV per atom, from bcc Ba (space group Im-3m), α-Mn (space group I-43m, taken as ferrimagnetic, unlike the real metal) and grey As (space group R-3m).", "Magnetism: antiferromagnetic, with no net moment. Spins are opposed in all of the Mn–Mn pairs at 2.90 Å and in none at 4.10 Å. The spins form alternating (101) layers, 2.0 Å apart. The moments within atomic spheres, whose radii are about 0.4 of each atom's shortest bond and so grow with it, are Mn ±3.37 μB.", "This is the lowest state found from 22 collinear starts. On one structure close to the final one, rougher runs with fewer k-points give the states these energies in meV per Mn, by the share of Mn–Mn pairs that are opposed: this order (all at 2.90 Å and all at 6.66 Å), −379; all at 2.90 Å and none at 6.66 Å, −358; half at 2.90 Å and none at 6.66 Å, −219; half at 2.90 Å and half at 6.66 Å, −185; parallel, 0. With each relaxed and with the full k-points, this state lies 260 meV per Mn below parallel spins. The list leaves out further states, from +0.8 up.", "Band gap (PBE): 0.11 eV, indirect, from Γ to a point near k = (0, 0, 0.56). At their nearest, the two edges' k-points lie 0.26 Å⁻¹ apart. The least direct gap is 0.26 eV, at a point near k = (0, 0, 0.59). Here k is in the reciprocal axes of the conventional cell."]}, "run_times": {"this_calculation": ["VASP, PBE single point, 31 runs: from 25 s (5 atoms, 75 k-points, spin-polarised, light settings) to 3.5 min (10 atoms, 128 k-points, spin-polarised, light settings) on 16 vCPUs, summing to 37 min.", "VASP, PBE single point, 3 runs (20 atoms, spin-polarised): from 2.8 min (64 k-points, light settings) to 8.6 min (100 k-points) on 32 vCPUs (Intel Xeon), summing to 17 min.", "The learned potential PET-OMat, finite-difference Hessian to precondition DFT's relaxation, 9 runs: from 7 s (5 atoms) to 13 s (10 atoms) on 4 vCPUs (Intel Xeon), summing to 93 s.", "VASP, PBE relaxation, 8 runs (spin-polarised): from 49 s (5 atoms, 72 k-points, 3 steps) to 13 min (10 atoms, 120 k-points, 5 steps) on 16 vCPUs, summing to 34 min.", "VASP, PBE relaxation (20 atoms, 64 k-points, spin-polarised, 6 steps): 25 min on 32 vCPUs (AMD EPYC).", "VASP, PBE single point with band energies (5 atoms, 400 k-points, bands at 127 k-points, spin-polarised): 94 s on 16 vCPUs (Intel Xeon).", "Together these used 42 vCPU-hours."]}}